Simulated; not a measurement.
{"formula": "IrCu2", "space_group": "C2/m", "property": "plasma frequency and Fermi velocity", "method": {"name": "r²SCAN", "program": "The DFT code and BoltzTraP2 26.3.1", "known_error": "In our tests on 28 metals, its plasma frequencies missed the measured ones by 13% in the median and were mostly too high, most of all in the magnets Fe and FeSn, at 1.7 and 2.6 times the measured."}, "notes": ["BoltzTraP2 interpolated the bands from 765 irreducible k-points. The sums over the Fermi surface are at 300 K, without spin–orbit coupling. The plasma frequency is Drude's, unscreened. All electrons are taken to have one mean free path λ, which isn't calculated. Correlations that make electrons heavier are left out."], "values": {"plasma_frequency_eV": 4.91, "rms_fermi_velocity_1e5_m_per_s": 4.74, "resistivity_times_mean_free_path_1e-16_ohm_m2": 10.4, "lowest_plasma_frequency_eV": 3.46, "highest_plasma_frequency_eV": 5.82, "resistivity_times_mean_free_path_along_best_axis_1e-16_ohm_m2": 7.52, "resistivity_times_mean_free_path_along_worst_axis_1e-16_ohm_m2": 17.0}, "structure": {"cell": {"a": 8.706, "b": 2.694, "c": 7.072, "beta": 114.49}, "sites": [["Ir", "4i", 0.1607, 0, 0.072], ["Cu", "4i", 0.1708, 0, 0.5883], ["Cu", "4i", 0.4929, 0, 0.7262]], "relaxed_in": "r²SCAN", "starting_structure": "a calculated one from the Alexandria database"}, "ground_state": {"method": "r²SCAN", "program": "dft", "energy_above_hull_meV_per_atom": 48, "magnetic_order": "none"}, "notes_on_the_results": {"notes": ["The plasma frequency is 5.82 eV along b, 5.15 at 14° from the normal to the ab plane and 3.46 at 14° from a, with a root mean square of 4.91. On their own k-mesh, these sums have 0.52 states per eV and atom at the Fermi level.", "The resistivity times λ is 7.52 × 10⁻¹⁶ Ω m² along b, 10.2 at 14° from the normal to the ab plane and 17.0 at 14° from a, with a harmonic mean of 10.4."]}, "run_times": {"this_property": ["r²SCAN single point with band energies (6 atoms, 600 k-points, bands at 262 k-points): 21 s on 4 vCPUs (AMD EPYC).", "r²SCAN single point with band energies, 2 runs (6 atoms, 600 k-points): 11 s (bands at 765 k-points) and 11 s (bands at 320 k-points) on 16 vCPUs (AMD EPYC).", "BoltzTraP2, band interpolation and Boltzmann transport, 2 runs (6 atoms, 5 bands): 6 s (262 irreducible k-points) and 9 s (765 irreducible k-points) on 4 vCPUs (AMD EPYC).", "Together these used 8.3 vCPU-minutes."]}}